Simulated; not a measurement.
{"formula": "V5Mo2Cr", "space_group": "Pbam", "property": "Bader charges", "method": {"name": "r²SCAN, with Bader's analysis of the density", "program": "our DFT code", "known_error": "In our tests on over 100 crystals, our DFT code's and VASP's mean charges of an element differed by 0.01 e in the median, and by about 0.3 e at most, in perchlorates, where our DFT code's match a calculation with all the electrons."}, "notes": ["Sites are numbered by element in the order of the structure's list, and are given only where an element's atoms differ by 0.05 e or more.", "A Bader charge is not an oxidation state: in a salt it's usually smaller, and in an alloy it also counts how the atoms share the space.", "Our own script averages the atoms' charges, and gives any maximum of the density on a bond between two like atoms of a non-metal or metalloid to those atoms.", "Electrons between the atoms, as in an electride, count as an atom's unless the density has a maximum there.", "The remaining notes are on the crystal's structure and ground state.", "r²SCAN puts the magnetic metals Cr, Fe and Co too low in energy beside many of their compounds, so one that has been made can seem unstable, most of all where that element is among its competing phases."], "caution": "The crystal's structure or ground state is in some doubt; see the notes after the results.", "structure": {"cell": {"a": 5.032, "b": 10.001, "c": 4.366}, "sites": [["V", "2a", 0, 0, 0], ["V", "4g", 0.14, 0.2539, 0], ["V", "4h", 0.1646, 0.6122, 0.5], ["Mo", "4h", 0.1689, 0.8702, 0.5], ["Cr", "2c", 0, 0.5, 0]], "relaxed_in": "r²SCAN", "starting_structure": "a calculated one from the Alexandria database"}, "values": {"mean_charges_e": {"V": 0.45, "Mo": -0.92, "Cr": -0.39}, "charges_of_unlike_sites_e": {"V1": 0.49, "V2": 0.4, "V3": 0.47}, "mean_basin_volumes_Å3": {"V": 11.7, "Mo": 18.6, "Cr": 14.1}}, "ground_state": {"method": "r²SCAN", "program": "our DFT code", "energy_above_hull_meV_per_atom": 97, "magnetic_order": "antiferromagnetic", "kind_of_order_is_decided_in_this_method": false}, "notes_on_the_results": {"notes": ["The remaining notes are on the crystal's structure and ground state.", "The magnetic order is undecided, since the lowest states are too close to rank with confidence. Only some starts reach its moments, and DFT often gives such a metal moments that the real one lacks, so this one's may not be real."]}, "run_times": {"this_property": ["Our DFT code, r²SCAN single point with Bader charges (32 atoms, 224 k-points, spin-polarised): 2.1 min on 16 vCPUs (Intel Xeon)."]}}